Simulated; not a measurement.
{"film": "amorphous Ga–Zn oxide (Ga:Zn = 2:1)", "defect": "an oxygen vacancy", "method": "Plane-wave PAW DFT in VASP 6.6.1, with the potentials In_d, Ga_d_GW, Zn, O and H, at 450 eV, in a periodic amorphous cell of about 72 metal atoms, made self-consistent at the one k-point (¼, ¼, ¼). Each run begins with a rough one in PBEsol, which in a charged cell gives a BRMIX warning, as it starts from neutral atoms. Every run is a single point at a structure that r²SCAN relaxed in our DFT code, in a cell that a learned potential had quenched. A defect's structure is a minimum from a search about one site. It needn't be the lowest there, nor its charge the stable one. The cell has one defect for about 100 O, and a uniform background cancels any charge. Its O are matched to the perfect film's by the least movement, which also names any vacant site, and a distance from the defect is from the nearest of that site and its H. r²SCAN and LAK are meta-GGAs, and HSE06 is a screened hybrid. A quadrupole coupling, as NMR sees it, is C_Q = eQV_zz/h, where V_zz is the largest principal value in size of the electric field gradient at the nucleus, with the atoms at rest and no spin. η is that tensor's asymmetry, from 0 to 1, and near 1 the sign of C_Q means little. Q is 2.85783 for ²H, −25.58 for ¹⁷O, 772 for ¹¹⁵In, 107 for ⁷¹Ga and 122 for ⁶⁷Zn, in mb (Pyykkö, Mol. Phys. 116, 1328, 2018), the last good to 8%. The cores are frozen, so their polarisation is left out. The atoms described are any H, any hydroxyl's O, the nearest metal to any H on metal and, where electrons are trapped, the nearby metal or pair of metals whose spheres gain most s electrons in r²SCAN. Beside an H, those must also match the metals that hold the electrons in our DFT code. If that leaves no O or no metal, the most changed one is added, which is that within 4 Å whose 1s level the defect moves most, up or down. In, Ga and Zn count as bonded to O within 2.65, 2.35 and 2.5 Å, and to H within 2.45, 2.2 and 2.25, and H to O within 1.3.", "film's_making": "The film is modelled by 8 cubic, periodic and stoichiometric cells of 168 atoms, with no surface and no hydrogen of their own. A learned potential cooled each from a melt, at 10 K/ps from 1,900 to 700 K, at no pressure. r²SCAN relaxed the cells to zero pressure, though a cube keeps a shear stress of about 1 GPa, and aged them: it put a vacancy (neutral, and +2) or a proton at each O, or a hydride beside each metal atom, relaxed, undid that and relaxed again, and kept any form that was over 0.04 eV lower with no O–O or metal–metal bond. A wider search can still find lower ones. A sputtered or ALD film isn't made so, and its structure may differ.", "known_errors": "Against PySCF's r²SCAN with all electrons in 11 small molecules, the gradients at In, Ga and Zn were on average 10 to 12% too small with the usual potentials, and 2 to 4% with semicore ones, which free the next s and p shells. With either they were about 4% too small at O, and 3% too large at H. In four cells of amorphous InGaZnO₄, semicore potentials raised In's by 10%, Ga's by 9% and Zn's by 4%. No value here is corrected for that. In five defects' cells with the usual potentials, a cutoff of 600 eV or four k-points moved an element's in r²SCAN by under 1% on average. No larger cell was tried, and no second code has repeated a film.", "lab_check": "Against seven measured couplings of Zn, Ga and O in crystalline oxides and hydroxides, r²SCAN's median miss was 20%, which misses our bar of 15%, LAK's 20% and HSE06's 18%. r²SCAN's were 20 to 26% too small at three Ga, 43% at the one Zn, and up to 17% too large at three O. With semicore potentials, which we tried afterwards, its median miss was 18%. We found none at In or H, or in a film.", "series": "Quadrupole couplings: oxygen vacancies in amorphous Ga–Zn oxide (Ga:Zn = 2:1)", "cell": {"name": "cell 2, site 126", "atoms_with_no_defect": "Ga48 Zn24 O96", "side_Å": 12.77, "film's_density_g/cm³": 5.08}, "charge": "+2", "metals_about_the_vacant_site_in_the_perfect_film": "Ga2Zn2", "atoms_within_4_Å_of_the_defect_or_described_below,_by_their_numbers_in_this_cell,_xyz_in_Å": "the vacant site: 0.00 0.00 0.00; O 101: -0.14 0.01 -1.74; Ga 8: -0.64 -1.54 -0.76; Zn 54: 1.48 -0.11 1.71; O 127: 2.38 -0.31 0.07; Zn 63: 1.95 0.24 -1.66; Ga 24: -1.01 2.22 1.00; O 144: -1.92 -1.70 0.63; O 131: 0.63 -2.69 -0.10; O 136: 0.46 1.86 2.08; O 83: -0.57 2.75 -0.68; O 121: 0.47 -1.47 2.58; Zn 53: -0.04 1.88 -2.37; O 122: -2.56 1.19 1.10; Ga 20: -2.88 -0.51 1.68; O 119: -1.57 -2.28 -2.16; Ga 43: 0.39 -3.09 1.66; Zn 48: -1.21 -0.66 -3.36; O 82: 2.01 2.17 -2.13; O 106: 2.99 1.08 2.25", "about_this_form": ["The film doesn't go back once this defect is undone, so its changes include a lasting rearrangement."], "nuclei": [{"nucleus": "¹⁷O of atom 101", "is": "the most changed O within 4 Å", "neighbours_(and_how_many_O_each_metal_has)": "Ga at 1.90 Å (4 O), Zn at 1.98 Å (4 O), Zn at 2.05 Å (4 O), Zn at 2.10 Å (4 O)", "from_the_defect_Å": 1.75, "in_the_perfect_film": "Zn at 1.81 Å (4 O), Zn at 1.84 Å (4 O), Zn at 1.91 Å (5 O)", "moved_from_there_Å": 1.4, "in_the_perfect_film_in_r²SCAN": {"C_Q_MHz": 5.22, "η": 0.21}, "C_Q_MHz": {"r²SCAN": -5.81, "LAK": -5.6, "HSE06": -5.93}, "η": {"r²SCAN": 0.68, "LAK": 0.64, "HSE06": 0.69}}, {"nucleus": "⁶⁷Zn of atom 48", "is": "the most changed metal within 4 Å", "neighbours": "O at 1.89, 1.91, 2.05 and 2.05 Å; nearest metal Ga at 2.80 Å", "from_the_defect_Å": 3.63, "in_the_perfect_film": "O at 1.84, 1.93, 1.97 and 2.05 Å; nearest metal Ga at 2.90 Å", "moved_from_there_Å": 0.1, "in_the_perfect_film_in_r²SCAN": {"C_Q_MHz": 31.2, "η": 0.33}, "C_Q_MHz": {"r²SCAN": -25.8, "LAK": -25.8, "HSE06": -27.0}, "η": {"r²SCAN": 0.71, "LAK": 0.73, "HSE06": 0.68}}], "other_atoms_within_4_Å": {"columns": "the atom (and its neighbours), its distance from the defect in Å, C_Q in MHz in the perfect film in r²SCAN, the same here in r²SCAN, LAK and HSE06, and η here in r²SCAN", "rows": ["Ga 8 (4 O) 1.84 -16.5 -16.7 -16.6 -17.4 0.57", "Zn 54 (4 O) 2.27 26.3 35.3 35.8 36.1 0.63", "O 127 (Zn3, was GaZn3) 2.40 3.30 5.07 4.80 5.26 0.30", "Zn 63 (4 O, was 5 O) 2.57 -28.1 23.2 23.5 23.6 0.56", "Ga 24 (4 O) 2.64 -16.0 11.5 11.6 12.0 0.70", "O 144 (Ga3) 2.65 5.77 6.57 6.25 6.71 0.22", "O 131 (Ga2Zn) 2.76 5.36 6.39 6.05 6.56 0.54", "O 136 (Ga2Zn2, was Ga2Zn) 2.82 4.46 -2.91 -2.80 -3.04 0.67", "O 83 (Ga2Zn2, was Ga2Zn) 2.89 6.24 3.56 3.41 3.66 0.78", "O 121 (Ga2Zn) 3.00 5.41 5.33 4.88 5.54 0.10", "Zn 53 (4 O) 3.03 -42.0 -20.6 -20.8 -21.7 0.70", "O 122 (Ga3) 3.03 5.78 5.93 5.51 6.14 0.31", "Ga 20 (4 O) 3.38 -8.1 -7.4 -7.3 -7.7 0.85", "O 119 (Ga3Zn) 3.51 -3.51 2.60 2.46 2.69 0.96", "Ga 43 (4 O) 3.53 17.5 22.6 22.5 23.3 0.50", "O 82 (GaZn3) 3.64 -4.36 4.20 3.96 4.35 0.61", "O 106 (Ga2Zn2) 3.89 2.58 -2.45 -2.40 -2.54 0.98"]}, "run_times": ["r²SCAN ground state, with core levels and field gradients, in VASP, 2 runs (167 to 168 atoms): 451 to 714 s each on 16 vCPUs (AMD EPYC, Intel Xeon).", "LAK ground state, with core levels and field gradients, in VASP (167 atoms): 537 s on 16 vCPUs (AMD EPYC).", "HSE06 ground state, with core levels and field gradients, in VASP (167 atoms): 3,032 s on 16 vCPUs (AMD EPYC)."]}